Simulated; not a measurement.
{"material": "Si₀.₈₇₅Sn₀.₁₂₅/Si on Si₀.₅Ge₀.₅(001)", "family": "junctions of silicon, germanium and tin", "design": {"substrate": "Si0.5Ge0.5", "face": "001", "first": "Si0.875Sn0.125", "second": "Si"}, "junction": "Si₀.₈₇₅Sn₀.₁₂₅/Si on Si₀.₅Ge₀.₅(001)", "substrate": "Si0.5Ge0.5", "face": "001", "method": "VASP. Each layer is strained to the substrate's lattice and relaxed in r²SCAN+rVV10. Its band edges are HSE06's, plus the shift that spin–orbit coupling gives the valence edge in r²SCAN. A superlattice of the two, relaxed in r²SCAN, lines them up. An alloy's conduction edge is the centre of its lowest unfolded valley. Its valence edge comes from the centre of its cell's three top levels, split again by the standard three-band formula, with its parents' calculated splitting under this strain and the cell's own strength of spin–orbit coupling.", "check_against_measurements": {"summary": "Against 19 measured junctions on (001), the barrier for holes missed by 0.10 eV on average, which passed narrowly. Most were measured by only one laboratory each, 17 have pure silicon as one side, and only three differ in tin, by up to 10%. The four barriers for electrons all join silicon to alloys with at most 35% germanium, so those in germanium-rich or tin alloys are unchecked, as are junctions of germanium with its tin alloys, the (110) face and the gaps.", "properties": {"barrier for holes": {"bar": "met", "least_change_taken_as_resolved": "0.2 eV"}, "barrier for electrons": {"bar": "missed, with only four measured junctions against the six needed, though those were 0.05 eV off on average", "least_change_taken_as_resolved": "0.2 eV"}}}, "limits": "The atoms are at rest and the interfaces abrupt. Each layer is taken as coherent and uniform, whether or not it could be grown so. This method's gaps are mostly too small, by up to about 0.3 eV in cubic III–V compounds, 0.5 in cubic II–VI ones and 0.9 in ZnO, so it can close a narrow gap that is really open. Against the centre of the top levels in cells of 256 atoms, in r²SCAN without spin–orbit coupling, an alloy's valence edge was mostly within 0.04 eV, but up to 0.12 too low in alloys of very unlike anions, whose highest, partly localised level lay up to 0.18 above it. The small cell also mixes the valleys, so the conduction edge can lie 0.3 eV above the cell's lowest level, and is then uncertain by about 0.1.", "definition": "A barrier is the step in energy that a carrier meets in passing from the first layer into the second, as the mean of the superlattice's two interfaces. For electrons it is the second layer's conduction edge less the first's, and for holes the first layer's valence edge less the second's.", "barriers_eV": {"HSE06": {"electrons": -0.28, "holes": 0.165}, "HSE06 with spin–orbit coupling": {"electrons": -0.28, "holes": 0.229}}, "alignment_as_calculated": "of type II, with electrons in the second layer and holes in the first, whose edges lie 0.56 eV apart", "first_layer": {"material": "Si0.875Sn0.125", "cell": "one special quasirandom structure of 32 atoms", "unstrained_a_by_Vegards_law_A": 5.569, "mean_strain_in_plane_percent": -0.5, "strain_along_growth_axis_percent": 0.27, "mean_tensile_stress_in_plane_GPa": -0.7, "mean_bond_lengths_A": {"Si–Si": 2.368, "Si–Sn": 2.531, "Sn–Sn": 2.689}, "band_gap_eV": {"HSE06": 0.91, "HSE06 with spin–orbit coupling": 0.844}, "HSE06_valleys_above_conduction_edge_eV": {"Δ": [0.0, 0.0, 0.0], "X": [0.04, 0.09, 0.03], "L": [0.81, 0.79, 0.81, 0.79], "Γ": [1.76]}, "splitting_of_top_two_valence_bands_from_its_parents_under_this_strain_eV": 0.041, "small_cells_own_highest_level_above_the_valence_edge_eV": 0.067, "structure_before_relaxing": {"cell_A": [[7.836, 0.0, 0.0], [0.0, 7.836, 0.0], [0.0, 0.0, 11.191]], "symbols": ["Si", "Si", "Si", "Si", "Si", "Si", "Si", "Si", "Si", "Si", "Si", "Si", "Si", "Si", "Si", "Si", "Si", "Si", "Si", "Sn", "Si", "Sn", "Si", "Sn", "Si", "Si", "Si", "Si", "Si", "Si", "Sn", "Si"], "positions_A": [[0.0, 0.0, 0.699], [1.959, 0.0, 2.098], [1.959, 1.959, 3.497], [0.0, 1.959, 4.896], [0.0, 0.0, 6.295], [1.959, 0.0, 7.694], [1.959, 1.959, 9.093], [0.0, 1.959, 10.491], [0.0, 3.918, 0.699], [1.959, 3.918, 2.098], [1.959, 5.877, 3.497], [0.0, 5.877, 4.896], [0.0, 3.918, 6.295], [1.959, 3.918, 7.694], [1.959, 5.877, 9.093], [0.0, 5.877, 10.491], [3.918, 0.0, 0.699], [5.877, 0.0, 2.098], [5.877, 1.959, 3.497], [3.918, 1.959, 4.896], [3.918, 0.0, 6.295], [5.877, 0.0, 7.694], [5.877, 1.959, 9.093], [3.918, 1.959, 10.491], [3.918, 3.918, 0.699], [5.877, 3.918, 2.098], [5.877, 5.877, 3.497], [3.918, 5.877, 4.896], [3.918, 3.918, 6.295], [5.877, 3.918, 7.694], [5.877, 5.877, 9.093], [3.918, 5.877, 10.491]]}, "structure_after_relaxing": {"cell_A": [[7.836, 0.0, 0.0], [0.0, 7.836, 0.0], [0.0, 0.0, 11.168]], "symbols": ["Si", "Si", "Si", "Si", "Si", "Si", "Si", "Si", "Si", "Si", "Si", "Si", "Si", "Si", "Si", "Si", "Si", "Si", "Si", "Sn", "Si", "Sn", "Si", "Sn", "Si", "Si", "Si", "Si", "Si", "Si", "Sn", "Si"], "positions_A": [[0.022, 0.004, 0.698], [1.922, -0.017, 2.123], [1.844, 1.973, 3.37], [0.039, 1.975, 4.827], [0.133, -0.009, 6.123], [1.907, -0.042, 7.674], [1.849, 1.957, 8.968], [0.031, 1.986, 10.481], [0.042, 3.927, 0.721], [1.923, 3.931, 2.121], [1.938, 5.852, 3.49], [0.022, 5.857, 4.851], [0.027, 3.925, 6.224], [1.924, 3.952, 7.681], [1.929, 5.873, 9.11], [0.132, 5.87, 10.598], [3.898, -0.084, 0.828], [5.916, -0.038, 2.096], [5.993, 1.956, 3.394], [3.886, 1.971, 4.837], [3.77, -0.116, 6.258], [5.91, 0.066, 7.575], [6.004, 2.085, 9.06], [3.905, 1.978, 10.483], [3.884, 4.008, 0.85], [5.917, 3.953, 2.098], [5.899, 5.875, 3.518], [3.896, 5.845, 4.865], [3.904, 4.008, 6.358], [5.922, 3.869, 7.58], [5.879, 5.777, 9.222], [3.769, 5.866, 10.614]]}}, "second_layer": {"material": "Si", "cell": "four atoms", "unstrained_a_by_Vegards_law_A": 5.432, "mean_strain_in_plane_percent": 2.01, "strain_along_growth_axis_percent": -1.54, "mean_tensile_stress_in_plane_GPa": 3.5, "mean_bond_lengths_A": {"Si–Si": 2.372}, "band_gap_eV": {"HSE06": 0.794, "HSE06 with spin–orbit coupling": 0.793}, "HSE06_valleys_above_conduction_edge_eV": {"Δ": [0.33, 0.33, -0.0], "X": [0.47, 0.47, 0.18], "L": [1.13, 1.13, 1.13, 1.13], "Γ": [2.26]}, "r2SCAN_splitting_of_top_two_valence_bands_eV": 0.239, "structure_before_relaxing": {"cell_A": [[3.918, 0.0, 0.0], [0.0, 3.918, 0.0], [0.0, 0.0, 5.332]], "symbols": ["Si", "Si", "Si", "Si"], "positions_A": [[0.0, 0.0, 0.666], [1.959, 0.0, 1.999], [1.959, 1.959, 3.332], [0.0, 1.959, 4.665]]}, "structure_after_relaxing": {"cell_A": [[3.918, 0.0, 0.0], [0.0, 3.918, 0.0], [0.0, 0.0, 5.348]], "symbols": ["Si", "Si", "Si", "Si"], "positions_A": [[-0.0, 0.0, 0.669], [1.959, -0.0, 2.006], [1.959, 1.959, 3.343], [0.0, 1.959, 4.68]]}}, "superlattice_before_relaxing": {"cell_A": [[7.836, 0.0, 0.0], [0.0, 7.836, 0.0], [0.0, 0.0, 32.798]], "symbols": ["Si", "Si", "Si", "Si", "Si", "Si", "Si", "Si", "Si", "Si", "Si", "Si", "Si", "Si", "Si", "Si", "Si", "Si", "Si", "Sn", "Si", "Sn", "Si", "Sn", "Si", "Si", "Si", "Si", "Si", "Si", "Sn", "Si", "Si", "Si", "Si", "Si", "Si", "Si", "Si", "Si", "Si", "Si", "Si", "Sn", "Si", "Si", "Si", "Si", "Si", "Si", "Si", "Si", "Si", "Si", "Si", "Si", "Si", "Si", "Si", "Si", "Si", "Si", "Si", "Si", "Si", "Si", "Si", "Si", "Si", "Si", "Si", "Si", "Si", "Si", "Si", "Si", "Si", "Si", "Si", "Si", "Si", "Si", "Si", "Si", "Si", "Si", "Si", "Si", "Si", "Si", "Si", "Si", "Si", "Si", "Si", "Si"], "positions_A": [[0.022, 0.004, 0.698], [1.922, 7.819, 2.123], [1.844, 1.973, 3.37], [0.039, 1.975, 4.827], [0.133, 7.827, 6.123], [1.907, 7.795, 7.674], [1.849, 1.957, 8.968], [0.031, 1.986, 10.481], [0.042, 3.927, 0.721], [1.923, 3.931, 2.121], [1.938, 5.852, 3.49], [0.022, 5.857, 4.851], [0.027, 3.925, 6.224], [1.924, 3.952, 7.681], [1.929, 5.873, 9.11], [0.132, 5.87, 10.598], [3.898, 7.752, 0.828], [5.916, 7.798, 2.096], [5.993, 1.956, 3.394], [3.886, 1.971, 4.837], [3.77, 7.721, 6.258], [5.91, 0.066, 7.575], [6.004, 2.085, 9.06], [3.905, 1.978, 10.483], [3.884, 4.008, 0.85], [5.917, 3.953, 2.098], [5.899, 5.875, 3.518], [3.896, 5.845, 4.865], [3.904, 4.008, 6.358], [5.922, 3.869, 7.58], [5.879, 5.777, 9.222], [3.769, 5.866, 10.614], [0.022, 0.004, 11.867], [1.922, 7.819, 13.291], [1.844, 1.973, 14.538], [0.039, 1.975, 15.995], [0.042, 3.927, 11.889], [1.923, 3.931, 13.289], [1.938, 5.852, 14.658], [0.022, 5.857, 16.019], [3.898, 7.752, 11.996], [5.916, 7.798, 13.264], [5.993, 1.956, 14.563], [3.886, 1.971, 16.005], [3.884, 4.008, 12.019], [5.917, 3.953, 13.266], [5.899, 5.875, 14.686], [3.896, 5.845, 16.034], [0.0, 0.0, 17.421], [1.959, 0.0, 18.758], [1.959, 1.959, 20.095], [0.0, 1.959, 21.433], [0.0, 0.0, 22.77], [1.959, 0.0, 24.107], [1.959, 1.959, 25.444], [0.0, 1.959, 26.781], [0.0, 0.0, 28.118], [1.959, 0.0, 29.455], [1.959, 1.959, 30.792], [0.0, 1.959, 32.129], [0.0, 3.918, 17.421], [1.959, 3.918, 18.758], [1.959, 5.877, 20.095], [0.0, 5.877, 21.433], [0.0, 3.918, 22.77], [1.959, 3.918, 24.107], [1.959, 5.877, 25.444], [0.0, 5.877, 26.781], [0.0, 3.918, 28.118], [1.959, 3.918, 29.455], [1.959, 5.877, 30.792], [0.0, 5.877, 32.129], [3.918, 0.0, 17.421], [5.877, 0.0, 18.758], [5.877, 1.959, 20.095], [3.918, 1.959, 21.433], [3.918, 0.0, 22.77], [5.877, 0.0, 24.107], [5.877, 1.959, 25.444], [3.918, 1.959, 26.781], [3.918, 0.0, 28.118], [5.877, 0.0, 29.455], [5.877, 1.959, 30.792], [3.918, 1.959, 32.129], [3.918, 3.918, 17.421], [5.877, 3.918, 18.758], [5.877, 5.877, 20.095], [3.918, 5.877, 21.433], [3.918, 3.918, 22.77], [5.877, 3.918, 24.107], [5.877, 5.877, 25.444], [3.918, 5.877, 26.781], [3.918, 3.918, 28.118], [5.877, 3.918, 29.455], [5.877, 5.877, 30.792], [3.918, 5.877, 32.129]]}, "superlattice_after_relaxing": {"cell_A": [[7.836, 0.0, 0.0], [0.0, 7.836, 0.0], [0.0, 0.0, 32.798]], "symbols": ["Si", "Si", "Si", "Si", "Si", "Si", "Si", "Si", "Si", "Si", "Si", "Si", "Si", "Si", "Si", "Si", "Si", "Si", "Si", "Sn", "Si", "Sn", "Si", "Sn", "Si", "Si", "Si", "Si", "Si", "Si", "Sn", "Si", "Si", "Si", "Si", "Si", "Si", "Si", "Si", "Si", "Si", "Si", "Si", "Sn", "Si", "Si", "Si", "Si", "Si", "Si", "Si", "Si", "Si", "Si", "Si", "Si", "Si", "Si", "Si", "Si", "Si", "Si", "Si", "Si", "Si", "Si", "Si", "Si", "Si", "Si", "Si", "Si", "Si", "Si", "Si", "Si", "Si", "Si", "Si", "Si", "Si", "Si", "Si", "Si", "Si", "Si", "Si", "Si", "Si", "Si", "Si", "Si", "Si", "Si", "Si", "Si"], "positions_A": [[-0.004, -0.041, 0.716], [1.945, 7.798, 2.066], [1.844, 1.982, 3.288], [0.062, 1.977, 4.793], [0.145, 7.818, 6.081], [1.906, 7.792, 7.65], [1.847, 1.958, 8.943], [0.037, 1.992, 10.463], [-0.016, 3.948, 0.694], [1.944, 3.943, 2.01], [1.971, 5.837, 3.434], [0.031, 5.849, 4.789], [0.036, 3.929, 6.19], [1.924, 3.954, 7.659], [1.93, 5.873, 9.09], [0.141, 5.869, 10.585], [3.929, 7.83, 0.754], [5.9, 7.81, 2.098], [5.999, 1.953, 3.401], [3.867, 1.974, 4.8], [3.766, 7.725, 6.232], [5.917, 0.066, 7.544], [6.007, 2.088, 9.04], [3.9, 1.985, 10.467], [3.939, 3.914, 0.733], [5.9, 3.931, 2.094], [5.872, 5.869, 3.491], [3.893, 5.839, 4.854], [3.901, 4.001, 6.34], [5.928, 3.869, 7.554], [5.879, 5.776, 9.209], [3.76, 5.864, 10.604], [0.027, 0.011, 11.844], [1.915, 7.836, 13.286], [1.841, 1.951, 14.602], [-0.025, 1.958, 16.006], [0.057, 3.927, 11.887], [1.915, 3.929, 13.341], [1.925, 5.894, 14.68], [-0.009, 5.886, 16.041], [3.889, 7.756, 11.979], [5.917, 7.802, 13.228], [5.99, 1.962, 14.511], [3.939, 1.957, 16.016], [3.863, 4.009, 12.023], [5.918, 3.962, 13.234], [5.909, 5.883, 14.65], [3.923, 5.886, 16.0], [-0.015, 0.005, 17.38], [1.938, -0.018, 18.75], [1.961, 1.962, 20.073], [0.0, 1.961, 21.425], [0.001, 0.013, 22.792], [1.962, 0.004, 24.127], [1.962, 1.959, 25.471], [0.002, 1.958, 26.811], [0.004, -0.001, 28.154], [1.964, 0.0, 29.5], [1.961, 1.954, 30.855], [-0.005, 1.949, 32.197], [-0.011, 3.92, 17.37], [1.938, 3.94, 18.746], [1.927, 5.878, 20.115], [0.002, 5.877, 21.484], [0.001, 3.906, 22.793], [1.962, 3.913, 24.127], [1.959, 5.876, 25.465], [0.002, 5.875, 26.811], [0.003, 3.915, 28.158], [1.964, 3.911, 29.503], [1.971, 5.875, 30.837], [-0.01, 5.877, 32.135], [3.927, -0.121, 17.47], [5.894, -0.023, 18.771], [5.872, 1.963, 20.081], [3.915, 1.961, 21.428], [3.916, 0.001, 22.776], [5.874, 0.004, 24.126], [5.874, 1.958, 25.472], [3.917, 1.958, 26.81], [3.916, 0.002, 28.148], [5.874, 0.002, 29.484], [5.879, 1.95, 30.841], [3.928, 1.95, 32.195], [3.923, 4.045, 17.46], [5.893, 3.945, 18.761], [5.906, 5.877, 20.131], [3.914, 5.877, 21.432], [3.916, 3.918, 22.777], [5.874, 3.913, 24.126], [5.877, 5.876, 25.467], [3.917, 5.874, 26.811], [3.917, 3.912, 28.153], [5.874, 3.91, 29.494], [5.867, 5.879, 30.815], [3.931, 5.877, 32.19]]}, "run_times": ["r²SCAN+rVV10 relaxation of a strained layer in VASP, 2 runs (4 to 32 atoms): 91 to 1,142 s each on 16 vCPUs (AMD EPYC, Intel Xeon).", "r²SCAN and HSE06 levels of a strained layer in VASP, 2 runs (4 to 32 atoms): 33 to 821 s each on 16 vCPUs (AMD EPYC).", "r²SCAN levels of a strained layer, without and with spin–orbit coupling, in VASP, 2 runs (4 to 32 atoms): 32 to 302 s each on 16 vCPUs (AMD EPYC, Intel Xeon).", "r²SCAN relaxation of the superlattice in VASP (96 atoms): 414 s on 60 vCPUs (AMD EPYC)."]}